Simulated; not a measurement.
{"formula": "CuBC4N4", "space_group": "P-43m", "property": "Seebeck coefficient against doping and temperature", "of": {"carriers": "holes"}, "method": {"name": "Boltzmann equation at a constant relaxation time, on r²SCAN's bands with spin–orbit coupling", "program": "The DFT code and BoltzTraP2 26.3.1", "known_error": "In our only tests with gaps over 1 eV in r²SCAN, on three oxides and TiCoSb, whose gaps reach 2.2 eV, it fell short of all 14 measured coefficients, typically by a third."}, "notes": ["BoltzTraP2 interpolated the bands from 65 k-points that symmetry leaves distinct, and misses further points near the edges by about 1 meV.", "Each mass is that of one parabolic band with as many holes and the same conductivity or Seebeck coefficient.", "While one sign of carrier conducts, the coefficient depends on how the relaxation time changes with energy, and not on its length. The second set of values has scattering in proportion to the density of states, which in doped crystals missed measurements by more, nearly always falling short, and sometimes had the wrong sign.", "Doping only moves the Fermi level in the static crystal's bands, which is crude at 10²¹ per cm³. Phonon drag and polarons are left out, and whether the crystal can be so doped or so heated isn't calculated.", "The remaining notes are on the crystal's structure and ground state.", "The gap in r²SCAN is typically 20 to 30% too narrow, by our tests."], "caution": "Some of these results are doubtful; see the notes after them.", "values": {"net_doping_per_cm3": [1e+18, 1e+19, 1e+20, 1e+21], "seebeck_coefficient_microvolt_per_K": {"300 K": [805, 607, 409, 215], "600 K": [869, 670, 472, 274], "900 K": [893, 695, 496, 297]}, "seebeck_coefficient_with_scattering_by_density_of_states_microvolt_per_K": {"300 K": [750, 552, 355, 171], "600 K": [844, 646, 448, 253], "900 K": [885, 686, 488, 290]}, "conductivity_over_relaxation_time_1e18_per_ohm_m_s": {"300 K": [0.0029, 0.029, 0.29, 2.6], "600 K": [0.0019, 0.019, 0.19, 1.8], "900 K": [0.0014, 0.014, 0.14, 1.3]}, "fermi_level_below_the_valence_band_top_eV": {"300 K": [-0.19, -0.13, -0.07, 0.0], "600 K": [-0.43, -0.31, -0.19, -0.07], "900 K": [-0.69, -0.51, -0.33, -0.15]}, "conductivity_mass_in_electron_masses": {"300 K": [9.7, 9.7, 9.8, 11], "600 K": [15, 15, 15, 16], "900 K": [20, 20, 20, 21]}, "seebeck_mass_in_electron_masses": {"300 K": [11, 11, 11, 11], "600 K": [9.1, 9.1, 9.1, 8.9], "900 K": [7.3, 7.3, 7.3, 7.1]}, "highest_power_factor_over_relaxation_time_1e10_W_per_m_K2_s": {"300 K": 12, "600 K": 13, "900 K": 12}, "doping_at_that_power_factor_per_cm3": {"300 K": 1e+21, "600 K": 1e+21, "900 K": 1e+21}, "seebeck_coefficient_at_that_power_factor_microvolt_per_K": {"300 K": 215, "600 K": 274, "900 K": 297}, "gap_of_these_bands_eV": 3.39}, "structure": {"cell": {"a": 5.385}, "sites": [["Cu", "1a", 0, 0, 0], ["B", "1b", 0.5, 0.5, 0.5], ["C", "4e", 0.3303, 0.3303, 0.3303], ["N", "4e", 0.2067, 0.2067, 0.2067]], "relaxed_in": "r²SCAN", "starting_structure": "a measured one from the Crystallography Open Database"}, "ground_state": {"method": "r²SCAN", "program": "dft", "energy_above_hull_meV_per_atom": 492, "magnetic_order": "none"}, "notes_on_the_results": {"notes": ["The holes are so heavy that they may hop rather than move in bands, which the calculation assumes.", "The bands have a gap of 3.39 eV, against a gap of 3.46 eV without spin–orbit coupling.", "Within 0.3 eV of their top, the valence bands have maxima at M (3 valleys), at M (3 valleys, 0.09 eV lower), at X (3 valleys, in one spin–orbit branch, 0.14 eV lower), at a point near k = (0.5, 0.18, 0.18) (3 valleys, in one spin–orbit branch, 0.17 eV lower) and further off at other points. Here k is in the reciprocal axes of the conventional cell. Valleys with a barrier of under 15 meV between them count as one. Where the coupling parts the spins, a valley that is named for a point may lie beside it.", "The highest power factor is sought among the dopings of 10¹⁷ to 10²¹ per cm³ that give the coefficient the carriers' own sign, and leave the Fermi level within 0.5 eV of the gap. At 300, 600 and 900 K it is still rising at one of those limits."]}, "run_times": {"this_property": ["r²SCAN+SOC single point with band energies (10 atoms, 54 k-points, bands at 19 k-points): 17 s on 4 vCPUs (AMD EPYC).", "r²SCAN+SOC single point with band energies (10 atoms, 54 k-points, bands at 86 k-points): 12 s on 16 vCPUs (AMD EPYC).", "BoltzTraP2, band interpolation and Boltzmann transport (10 atoms, 20 bands, 65 irreducible k-points): 9 s on 4 vCPUs (AMD EPYC).", "BoltzTraP2, band interpolation and search for valleys (10 atoms, 20 bands, 65 irreducible k-points): 3 s on 4 vCPUs (AMD EPYC).", "Together these used 5.1 vCPU-minutes."]}}